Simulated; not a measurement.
{"material": "La₂Sn₅ on α-Ga₂O₃(0001)", "family": "contacts to zinc oxide and gallium oxide", "design": {"semiconductor": "alpha-Ga2O3", "face": "(0001)", "contact": "La2Sn5"}, "name": "La₂Sn₅ on α-Ga₂O₃(0001)", "semiconductor": "alpha-Ga2O3", "semiconductor_face": "(0001)", "contact": "La2Sn5", "contact_structure": "relaxed from COD 1563209", "contact_space_group": "Cmmm", "spin": "none, so any magnetic order is left out", "terminating_element": null, "segregated_element": null, "method": "Periodic cells of alternating semiconductor and contact, each with two interfaces and its own orientation of the contact, which takes the strain. The learned potential PET-MAD chose each cell's endings and arrangement. Our DFT code then relaxed all but the semiconductor's middle in r²SCAN (PAW, 480 eV). A barrier joins r²SCAN's Fermi level to the bulk's HSE06 band edges through the electrostatic potential in that middle, with spin–orbit coupling in the valence edge. It and the interface energy are means of the cell's two interfaces. The interface energy is against the bulk semiconductor and the strained contact, whose strain energy is the learned potential's, at the chemical potentials given, which are in the middle of any range that is left free, and against the pure element for any added atoms. That with no reservoir has each cell at the potentials that favour it least, of those that the two crystals allow. A relaxation has settled once its forces are under 0.12 eV/Å and the next step promises under 0.03 eV, or once they are under 0.35 eV/Å and two steps have gained under 0.03 eV.", "check_against_measurements": {"summary": "This method failed its comparison with measurements on such contacts. Against published electron barriers of 28 contacts on ZnO and β-Ga₂O₃, it was 0.57 eV off (root mean square), and 0.28 eV too low on average. The difference between two contacts was 0.75 eV off, which is worse than the 0.25 eV of predicting none, as it makes barriers vary with the metal far more than measured ones do. Compounds and interface energies are unchecked. That comparison came before the search was made to favour stoichiometric faces, and a rerun of most of its cases was still worse than predicting none. The calculated gaps of ZnO and β-Ga₂O₃ are only 2.50 and 4.19 eV, against a measured 3.35 (as quoted in Allen's thesis, University of Canterbury, 2008) and 4.88 (as quoted by Mock et al., Physical Review B 96, 245205, 2017), so hole barriers are probably too low. So these values are this method's, and aren't known to be a real contact's.", "properties": {}}, "notes": ["every interface is clean and at 0 K; the search lets the outer 3 to 4 Å of each crystal mix, which for a reactive metal can take up most or all of the contact, as that may be only 11 Å thick", "the search is short and can miss the lowest arrangement, and the barriers have no image lowering or band bending", "the k-mesh is shifted to leave out the zone's centre, so states at a band's very edge aren't sampled; a negative barrier means that the Fermi level lies in the band, and its size is rough", "VASP supplied the band edges' small steps from the k-mesh to the true extrema, and the spin–orbit shift", "in choosing the cells, any more or less O than a stoichiometric face has was priced at whichever end of the semiconductor's range of chemical potentials favours it least"], "caution": "Some of these results are doubtful; see the notes after them.", "electron_barrier_eV": 0.88, "hole_barrier_eV": 3.75, "hse06_band_gap_eV": 4.62, "interface_energy_J_per_m2": -1.98, "interface_energy_with_no_reservoir_J_per_m2": 0.3, "values_are": "means over the cells", "cells_without_a_result": 0, "barrier_standard_error_eV": 0.95, "barrier_standard_error_is": "from the difference between a cell's two interfaces", "chemical_potentials_against_the_elements_eV": {"Ga": -2.59, "O": -1.72, "La": -1.29, "Sn": -0.51}, "cells": [{"contact_face": "(010)", "contact_strains_percent": [5.8, -7.0], "area_angstrom2": 43.0, "formula": "Ga42La14O68Sn28", "electron_barrier_eV": 0.88, "hole_barrier_eV": 3.75, "interface_energy_J_per_m2": -1.98, "rough_electron_barriers_at_the_semiconductors_upper_and_lower_faces_from_the_field_in_its_middle_eV": [-0.07, 1.83], "k_mesh": [6, 4, 1], "largest_force_eV_per_angstrom": 0.112, "relaxation_settled": true, "thickest_mixed_layer_angstrom": 2.0, "contact_atoms": 42, "contact_atoms_over_3.6_angstrom_from_the_semiconductors": 34, "structure_from_the_learned_potential": {"lattice_angstrom": [[4.984, 0.0, 0.0], [0.0, 8.633, 0.0], [-2.605, -2.228, 53.615]], "species": ["Sn", "Sn", "O", "Sn", "Sn", "La", "La", "Ga", "O", "O", "O", "O", "O", "O", "Ga", "Ga", "Ga", "Ga", "O", "O", "O", "O", "O", "O", "Ga", "Ga", "Ga", "Ga", "O", "O", "O", "O", "O", "O", "Ga", "Ga", "Ga", "Ga", "O", "O", "O", "O", "O", "O", "Ga", "Ga", "Ga", "Ga", "O", "O", "O", "O", "O", "O", "Ga", "Ga", "Ga", "Ga", "O", "O", "O", "O", "O", "O", "Ga", "Ga", "Ga", "Ga", "O", "O", "O", "O", "O", "O", "Ga", "Ga", "Ga", "Ga", "O", "O", "O", "O", "O", "O", "Ga", "Ga", "Ga", "Ga", "O", "O", "O", "O", "O", "O", "Ga", "Ga", "Ga", "Ga", "O", "O", "O", "O", "O", "O", "Ga", "Ga", "Ga", "Ga", "Ga", "O", "O", "O", "O", "O", "O", "La", "La", "O", "Sn", "Sn", "Sn", "Sn", "La", "La", "Sn", "Sn", "Sn", "Sn", "La", "La", "Sn", "Sn", "Sn", "Sn", "Sn", "Sn", "La", "La", "Sn", "Sn", "Sn", "Sn", "La", "La", "Sn", "Sn", "Sn", "Sn", "Sn", "Sn", "La", "La"], "cartesian_positions_angstrom": [[0.111, 7.398, -16.51], [0.128, 3.02, -16.119], [2.788, 5.331, -14.479], [4.94, 5.337, -14.45], [4.902, 0.775, -14.424], [2.454, 7.273, -13.134], [2.255, 3.656, -12.577], [4.982, 0.257, -11.714], [3.212, 5.891, -11.422], [0.876, 7.273, -11.332], [3.245, 8.556, -11.243], [1.015, 1.68, -11.262], [0.667, 4.319, -11.239], [3.573, 2.652, -11.18], [4.872, 5.79, -10.447], [2.558, 1.417, -10.191], [0.032, 2.948, -9.934], [2.461, 7.142, -9.88], [4.202, 7.077, -9.048], [1.492, 5.766, -9.018], [4.198, 4.46, -8.998], [1.736, 0.075, -8.995], [1.72, 2.752, -8.94], [4.073, 1.441, -8.932], [2.479, 4.33, -8.165], [0.008, 8.617, -8.117], [4.974, 5.738, -7.587], [2.504, 1.456, -7.471], [0.74, 7.312, -6.754], [3.242, 5.636, -6.754], [0.981, 4.32, -6.744], [3.468, 8.623, -6.727], [3.263, 3.02, -6.716], [0.768, 1.296, -6.704], [0.013, 2.885, -5.896], [2.48, 7.184, -5.905], [4.979, -0.004, -5.284], [2.499, 4.32, -5.31], [1.736, 8.5, -4.489], [4.225, 1.568, -4.486], [1.517, 2.879, -4.492], [4.232, 4.192, -4.489], [1.734, 5.884, -4.496], [4.004, 7.188, -4.488], [2.492, 1.439, -3.657], [0.0, 5.755, -3.657], [0.0, 2.878, -3.064], [2.492, 7.194, -3.064], [0.757, 4.445, -2.24], [3.249, 2.75, -2.24], [0.979, 1.439, -2.24], [3.249, 0.128, -2.24], [0.757, 7.066, -2.24], [3.471, 5.755, -2.24], [2.492, 4.316, -1.417], [0.0, 0.0, -1.417], [2.492, 1.439, -0.823], [0.0, 5.755, -0.823], [4.228, 1.311, 0.0], [1.736, 3.006, 0.0], [4.005, 4.316, 0.0], [1.736, 5.627, 0.0], [4.228, 7.322, 0.0], [1.513, 8.633, 0.0], [0.0, 2.878, 0.823], [2.492, 7.194, 0.823], [2.492, 4.316, 1.417], [4.984, 8.633, 1.417], [3.249, 5.884, 2.24], [0.757, 4.188, 2.24], [3.471, 2.878, 2.24], [0.757, 1.567, 2.24], [3.249, 8.505, 2.24], [0.979, 7.194, 2.24], [0.0, 5.755, 3.064], [2.492, 1.439, 3.064], [0.0, 2.878, 3.657], [2.492, 7.194, 3.657], [1.724, 2.752, 4.507], [4.247, 4.449, 4.506], [1.508, 5.761, 4.519], [4.226, 7.062, 4.518], [1.734, 0.125, 4.512], [4.012, 1.448, 4.519], [2.506, 4.323, 5.222], [4.983, 8.626, 5.329], [-0.005, 5.782, 5.926], [2.493, 1.42, 5.884], [3.206, 3.042, 6.706], [3.5, 0.027, 6.758], [3.215, 5.661, 6.749], [0.779, 7.318, 6.787], [0.796, 1.318, 6.768], [0.892, 4.305, 6.816], [4.905, 2.824, 7.467], [2.526, 7.253, 7.639], [2.462, 4.372, 8.01], [0.041, 8.634, 8.204], [4.274, 1.627, 8.943], [4.02, 7.221, 9.02], [1.761, 8.509, 9.029], [1.742, 5.842, 9.114], [4.108, 4.3, 9.176], [1.748, 3.009, 9.172], [4.977, 5.883, 9.972], [2.588, 1.349, 10.079], [0.098, 2.844, 10.307], [2.395, 7.203, 10.53], [2.595, 4.174, 10.715], [1.061, 1.532, 11.181], [0.838, 4.356, 11.261], [3.209, 8.641, 11.31], [3.382, 5.73, 11.377], [0.745, 7.008, 11.421], [3.509, 2.71, 11.366], [4.811, 0.581, 12.72], [4.99, 5.429, 13.164], [-0.1, 7.412, 14.171], [4.495, 2.865, 15.472], [2.412, 4.955, 16.012], [4.18, 7.375, 16.093], [2.278, 1.074, 16.191], [-0.056, 0.829, 18.463], [-0.033, 5.113, 18.337], [2.447, 2.977, 19.014], [2.419, 7.278, 19.156], [2.441, 0.82, 21.136], [2.445, 5.12, 21.137], [-0.051, 2.974, 21.865], [-0.053, 7.282, 21.88], [2.453, 2.951, 24.221], [2.452, 7.291, 24.194], [-0.05, 0.82, 24.307], [-0.047, 5.12, 24.305], [2.467, 0.811, 26.653], [2.467, 5.128, 26.586], [-0.019, 2.969, 26.804], [-0.02, 7.288, 26.775], [2.451, 2.994, 29.241], [2.448, 7.253, 29.247], [-0.107, 5.147, 29.238], [-0.107, 0.798, 29.252], [-0.036, 2.987, 31.677], [-0.039, 7.275, 31.718], [2.458, 5.127, 32.027], [2.454, 0.814, 31.812], [0.027, 5.111, 34.26], [0.028, 0.842, 34.18], [2.478, 2.912, 34.259], [2.47, 7.337, 34.277], [-0.035, 2.939, 36.766], [-0.04, 7.344, 36.664]]}, "structure_relaxed_in_r2scan": {"lattice_angstrom": [[4.984, 0.0, 0.0], [0.0, 8.633, 0.0], [-2.553, -2.32, 53.923]], "species": ["Sn", "Sn", "O", "Sn", "Sn", "La", "La", "Ga", "O", "O", "O", "O", "O", "O", "Ga", "Ga", "Ga", "Ga", "O", "O", "O", "O", "O", "O", "Ga", "Ga", "Ga", "Ga", "O", "O", "O", "O", "O", "O", "Ga", "Ga", "Ga", "Ga", "O", "O", "O", "O", "O", "O", "Ga", "Ga", "Ga", "Ga", "O", "O", "O", "O", "O", "O", "Ga", "Ga", "Ga", "Ga", "O", "O", "O", "O", "O", "O", "Ga", "Ga", "Ga", "Ga", "O", "O", "O", "O", "O", "O", "Ga", "Ga", "Ga", "Ga", "O", "O", "O", "O", "O", "O", "Ga", "Ga", "Ga", "Ga", "O", "O", "O", "O", "O", "O", "Ga", "Ga", "Ga", "Ga", "O", "O", "O", "O", "O", "O", "Ga", "Ga", "Ga", "Ga", "Ga", "O", "O", "O", "O", "O", "O", "La", "La", "O", "Sn", "Sn", "Sn", "Sn", "La", "La", "Sn", "Sn", "Sn", "Sn", "La", "La", "Sn", "Sn", "Sn", "Sn", "Sn", "Sn", "La", "La", "Sn", "Sn", "Sn", "Sn", "La", "La", "Sn", "Sn", "Sn", "Sn", "Sn", "Sn", "La", "La"], "cartesian_positions_angstrom": [[0.055, 7.436, -16.414], [0.051, 3.003, -16.239], [2.752, 5.311, -14.497], [4.91, 5.276, -14.464], [4.915, 0.832, -14.409], [2.449, 7.272, -13.139], [2.263, 3.669, -12.538], [4.975, 0.266, -11.752], [3.205, 5.906, -11.387], [0.879, 7.285, -11.303], [3.242, 8.564, -11.22], [0.984, 1.677, -11.194], [0.667, 4.315, -11.194], [3.551, 2.664, -11.135], [4.875, 5.801, -10.438], [2.55, 1.411, -10.171], [0.029, 2.946, -9.922], [2.458, 7.145, -9.898], [4.193, 7.075, -9.025], [1.498, 5.776, -8.992], [4.198, 4.458, -8.97], [1.743, 0.068, -8.961], [1.713, 2.751, -8.9], [4.062, 1.444, -8.894], [2.476, 4.335, -8.166], [0.009, 8.612, -8.125], [4.972, 5.739, -7.594], [2.507, 1.453, -7.473], [0.731, 7.308, -6.728], [3.247, 5.635, -6.73], [0.979, 4.328, -6.723], [3.469, 8.624, -6.699], [3.255, 3.014, -6.686], [0.771, 1.297, -6.685], [0.013, 2.885, -5.902], [2.476, 7.184, -5.909], [4.977, -0.003, -5.293], [2.5, 4.321, -5.316], [1.732, 8.497, -4.469], [4.228, 1.568, -4.465], [1.513, 2.884, -4.473], [4.23, 4.189, -4.469], [1.739, 5.884, -4.476], [4.002, 7.192, -4.469], [2.492, 1.439, -3.657], [0.0, 5.755, -3.657], [0.0, 2.878, -3.064], [2.492, 7.194, -3.064], [0.757, 4.445, -2.24], [3.249, 2.75, -2.24], [0.979, 1.439, -2.24], [3.249, 0.128, -2.24], [0.757, 7.066, -2.24], [3.471, 5.755, -2.24], [2.492, 4.316, -1.417], [0.0, 0.0, -1.417], [2.492, 1.439, -0.823], [0.0, 5.755, -0.823], [4.228, 1.311, 0.0], [1.736, 3.006, 0.0], [4.005, 4.316, 0.0], [1.736, 5.627, 0.0], [4.228, 7.322, 0.0], [1.513, 8.633, 0.0], [0.0, 2.878, 0.823], [2.492, 7.194, 0.823], [2.492, 4.316, 1.417], [4.984, 8.633, 1.417], [3.249, 5.884, 2.24], [0.757, 4.188, 2.24], [3.471, 2.878, 2.24], [0.757, 1.567, 2.24], [3.249, 8.505, 2.24], [0.979, 7.194, 2.24], [0.0, 5.755, 3.064], [2.492, 1.439, 3.064], [0.0, 2.878, 3.657], [2.492, 7.194, 3.657], [1.732, 2.75, 4.481], [4.242, 4.453, 4.483], [1.507, 5.754, 4.489], [4.232, 7.065, 4.496], [1.733, 0.132, 4.497], [4.008, 1.445, 4.498], [2.502, 4.319, 5.237], [4.983, 8.633, 5.338], [0.002, 5.783, 5.922], [2.493, 1.423, 5.903], [3.229, 3.032, 6.691], [3.497, 0.015, 6.737], [3.224, 5.655, 6.715], [0.788, 7.327, 6.754], [0.783, 1.337, 6.759], [0.931, 4.302, 6.758], [4.92, 2.86, 7.523], [2.529, 7.237, 7.636], [2.483, 4.364, 8.004], [0.038, 8.624, 8.208], [4.258, 1.59, 8.939], [4.026, 7.194, 8.983], [1.765, 8.492, 9.001], [1.741, 5.829, 9.064], [4.168, 4.244, 9.055], [1.726, 2.998, 9.134], [4.968, 5.85, 9.974], [2.573, 1.318, 10.083], [0.07, 2.809, 10.302], [2.39, 7.174, 10.521], [2.536, 4.144, 10.734], [1.041, 1.509, 11.158], [0.787, 4.337, 11.223], [3.204, 8.614, 11.289], [3.398, 5.684, 11.269], [0.745, 6.979, 11.376], [3.464, 2.686, 11.306], [4.844, 0.485, 12.72], [4.977, 5.362, 13.229], [-0.038, 7.341, 14.162], [4.619, 2.753, 15.446], [2.432, 4.79, 15.73], [3.85, 7.293, 15.973], [2.299, 1.123, 16.1], [-0.065, 0.71, 18.417], [-0.062, 4.957, 18.196], [2.428, 2.855, 19.081], [2.397, 7.139, 19.143], [2.414, 0.694, 21.074], [2.417, 5.003, 21.105], [-0.081, 2.853, 21.886], [-0.082, 7.165, 21.892], [2.497, 2.856, 24.289], [2.493, 7.184, 24.292], [-0.238, 0.703, 24.359], [-0.23, 5.015, 24.349], [2.609, 0.714, 26.705], [2.612, 5.023, 26.691], [0.167, 2.868, 26.851], [0.162, 7.185, 26.843], [2.468, 2.885, 29.327], [2.462, 7.184, 29.345], [-0.16, 5.039, 29.305], [-0.156, 0.709, 29.308], [-0.167, 2.884, 31.779], [-0.177, 7.188, 31.798], [2.348, 5.028, 32.237], [2.337, 0.731, 32.157], [0.121, 5.028, 34.404], [0.109, 0.741, 34.372], [2.408, 2.861, 34.478], [2.413, 7.217, 34.453], [-0.018, 2.881, 37.005], [-0.031, 7.236, 36.906]]}}], "notes_on_the_results": {"notes": ["in cell 1 one or more of the contact's atoms have at least four O neighbours, as in their oxide, which the mixed layer's thickness can miss; the barrier is that of this reacted interface", "in cell 1 the two interfaces together hold much more O than the semiconductor's formula gives, as the search could add and remove atoms; a real contact with less O to draw on could have another barrier", "at electron barriers under 0.27 eV the Fermi level is inside r²SCAN's own conduction band, whose electrons may hold the barrier up", "in its cell the two crystals have mixed, so the interface isn't abrupt: the barrier there is that of the mixed layer found, and not of the contact's own crystal and face, and the interface energy includes the heat of that reaction, as far as this thin cell and short search let it go", "the search could add or remove atoms at the chemical potentials given, as if from a reservoir, and the interface energy includes what that gained; had the two crystals been their only source, with pure elements left over, the same cells would give 0.30 J/m², or less if those elements reacted in turn"]}, "run_times": ["structure search with the learned potential PET-MAD (152 atoms): 741 s on 16 vCPUs (AMD EPYC).", "r²SCAN relaxation in our DFT code (152 atoms): 988 s on 16 vCPUs (Intel Xeon).", "r²SCAN single point in our DFT code (152 atoms): 1,109 s on 16 vCPUs (Intel Xeon)."]}